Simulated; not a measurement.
{"formula": "BaYCuFeO5", "space_group": "P4mm", "property": "quasiparticle band gap", "method": {"name": "G₀W₀ from r²SCAN, without phonons or spin–orbit coupling", "program": "VASP 6.6.1", "known_error": "In our tests on 16 magnetic insulators of 3d metals, G₀W₀ from r²SCAN missed the measured gap, mostly an optical one, by 0.35 eV on average and by 1.1 at worst, and was usually too narrow, but in one more, which r²SCAN leaves nearly without a gap, it was 2.3 eV too narrow."}, "notes": ["The remaining notes are on the crystal's structure and ground state.", "r²SCAN+U can choose the wrong magnetic order, or give one to a crystal that really has none."], "caution": "The crystal's structure or ground state is in some doubt; see the notes after the results.", "values": {"band_gap_eV": null}, "structure": {"cell": {"a": 3.859, "c": 7.779}, "sites": [["Ba", "1a", 0, 0, 0], ["Y", "1a", 0, 0, 0.4674], ["Cu", "1b", 0.5, 0.5, 0.2576], ["Fe", "1b", 0.5, 0.5, 0.7111], ["O", "1b", 0.5, 0.5, 0.949], ["O", "2c", 0.5, 0, 0.2803], ["O", "2c", 0.5, 0, 0.644]], "relaxed_in": "r²SCAN+U (U = 2.5 eV on Fe)", "starting_structure": "a calculated one from the Materials Project"}, "ground_state": {"method": "r²SCAN+U", "program": "our DFT code", "energy_above_hull_meV_per_atom": 0, "band_gap_eV": 0.45, "magnetic_order": "antiferromagnetic"}, "notes_on_the_results": {"notes": ["G₀W₀ gives no result, since VASP's run in r²SCAN ended with no gap, and so would screen the crystal as a metal.", "The remaining notes are on the crystal's structure and ground state.", "The crystal has moments on Cu, which has no U, and in our tests on such compounds the gap in r²SCAN+U was typically a third of HSE06's."]}, "run_times": {"this_property": ["VASP, G₀W₀@r²SCAN quasiparticle energies with ground states in r²SCAN+U and r²SCAN (18 atoms, 9 k-points, 608 bands, 100 eV screening cutoff, spin-polarised): 14 min on 16 vCPUs (Intel Xeon).", "VASP, ground state for G₀W₀, unfinished (18 atoms, 16 k-points): 3.7 min on 32 vCPUs (Intel Xeon).", "Together these used 5.7 vCPU-hours."]}}